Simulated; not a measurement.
{"formula": "Np3CmO8", "space_group": "R-3m", "property": "band gap", "method": {"name": "HSE06, without phonons or spin–orbit coupling", "program": "dft", "known_error": "In our tests on four magnetic dioxides of actinides, HSE06 missed the measured gap by 0.3 eV on average."}, "notes": ["The least direct gap is taken within one spin.", "Whether the gap is direct is judged in the zone of the magnetic cell, which is twice as large as the crystal's primitive cell and folds its bands.", "HSE06 with spin–orbit coupling isn't set up here for magnets.", "Spin–orbit coupling, which is left out, splits a partly filled f shell, and may change this gap markedly.", "The remaining notes are on the crystal's structure and ground state.", "Nearly all the compounds of Cm from which the hull is built are copies of like elements' compounds, so a missing competing phase is likelier than usual.", "A partly filled 5f shell has several states in r²SCAN, and a calculation can end in one that is up to 0.1 eV per atom above the lowest, with another gap and another ranking of the magnetic orders.", "The ground state's moments on neptunium are the spins alone, without the orbital moments that spin–orbit coupling brings. The real moments on neptunium, and their order, may be quite different, or they may vanish.", "r²SCAN puts the filled 5f levels of neptunium too high and the empty ones too low, so the real gap may be much wider than r²SCAN's, as it was by 1.5 to 2 eV in our tests of three dioxides.", "The ground state's two gaps alone don't show whether spin–orbit coupling has inverted the bands.", "r²SCAN can choose the wrong magnetic order, or give one to a crystal that really has none."], "caution": "The crystal's structure or ground state is in some doubt; see the notes after the results.", "values": {"band_gap_eV": 1.63, "gap_type": "indirect", "least_direct_gap_eV": 1.69, "band_gap_with_spin_orbit_eV": null}, "structure": {"cell": {"a": 3.868, "c": 37.002}, "sites": [["Np", "3a", 0, 0, 0], ["Np", "6c", 0, 0, 0.2501], ["Cm", "3b", 0, 0, 0.5], ["O", "6c", 0, 0, 0.0617], ["O", "6c", 0, 0, 0.1917], ["O", "6c", 0, 0, 0.3125], ["O", "6c", 0, 0, 0.4328]], "relaxed_in": "r²SCAN", "starting_structure": "a guess, made by putting other elements into another crystal's structure, with its cell estimated from like compounds, by learned potentials and a fit to DFT's volumes"}, "ground_state": {"method": "r²SCAN", "program": "dft", "energy_above_hull_meV_per_atom": 15, "band_gap_eV": 0.2, "band_gap_with_spin_orbit_eV": 0.13, "magnetic_order": "ferromagnetic"}, "notes_on_the_results": {"notes": ["Both edges belong to the majority spin.", "The remaining notes are on the crystal's structure and ground state.", "The crystal lies 15 meV per atom above another structure of this formula, one built by analogy in space group Cmmm.", "A distortion to a lower symmetry strains the crystal by up to 0.9% and shifts atoms by up to 0.07 Å, which is averaged out in the structure that is given."]}, "run_times": {"this_property": ["HSE06 single point with band energies, 2 runs (24 atoms, 30 k-points, bands at 10 k-points, spin-polarised): 15 to 17 min each on 16 vCPUs (Intel Xeon).", "PBEsol+U single point, 2 runs (24 atoms, 8 k-points, spin-polarised): 34 s to 5.3 min each on 4 vCPUs (Intel Xeon).", "PBEsol+U search for the lowest filling of the orbitals (24 atoms, 8 k-points, spin-polarised, light settings): 4.8 min on 4 vCPUs (Intel Xeon).", "Together these used 9.1 vCPU-hours."]}}